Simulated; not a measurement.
{"formula": "Y2Be2SiO7", "space_group": "P-42_1m", "property": "Bader charges", "method": {"name": "r²SCAN, with Bader's analysis of the density", "program": "our DFT code", "known_error": "In our tests on over 100 crystals, our DFT code's and VASP's mean charges of an element differed by 0.01 e in the median, and by about 0.3 e at most, in perchlorates, where our DFT code's match a calculation with all the electrons."}, "notes": ["Sites are numbered by element in the order of the structure's list, and are given only where an element's atoms differ by 0.05 e or more.", "A Bader charge is not an oxidation state: in a salt it's usually smaller, and in an alloy it also counts how the atoms share the space.", "Our own script averages the atoms' charges, and gives any maximum of the density on a bond between two like atoms of a non-metal or metalloid to those atoms.", "The remaining notes are on the crystal's structure and ground state.", "The gap in r²SCAN is typically 20 to 30% too narrow, by our tests."], "values": {"mean_charges_e": {"Y": 2.28, "Be": 1.75, "Si": 3.32, "O": -1.63}, "charges_of_unlike_sites_e": {"O1": -1.62, "O2": -1.56, "O3": -1.67}, "mean_basin_volumes_Å3": {"Y": 12.3, "Be": 1.3, "Si": 2.7, "O": 13.7}}, "structure": {"cell": {"a": 7.285, "c": 4.754}, "sites": [["Y", "4e", 0.1591, 0.6591, 0.4932], ["Be", "4e", 0.3631, 0.8631, 0.0407], ["Si", "2a", 0, 0, 0], ["O", "2c", 0, 0.5, 0.8186], ["O", "4e", 0.3584, 0.8584, 0.7087], ["O", "8f", 0.0814, 0.1626, 0.8007]], "relaxed_in": "r²SCAN", "starting_structure": "a measured one from the Crystallography Open Database"}, "ground_state": {"method": "r²SCAN", "program": "our DFT code", "energy_above_hull_meV_per_atom": 0, "magnetic_order": "none"}, "run_times": {"this_property": ["Our DFT code, r²SCAN single point with Bader charges (24 atoms, 144 k-points): 22 s on 4 vCPUs (AMD EPYC)."]}}